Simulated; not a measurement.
{"formula": "Sr2NiRh2", "space_group": "Cmce", "property": "magnetic moments under pressure", "method": {"name": "r²SCAN, from cells of slightly less and more volume with the shape and atoms relaxed, at 0 K", "program": "dft", "known_error": "In our tests of r²SCAN on three strongly magnetic metals, the net moment's fall with pressure was within 12% of the measured one in two of them, but three times too small in YFe₂, and in 29 crystals whose d ln m/d ln V was 1 or more, another meta-GGA found no magnetic order in half, and typically differed by a factor of two in the rest."}, "notes": ["The remaining notes are on the crystal's structure and ground state.", "r²SCAN can give a metal moments that are too large, or that the real one lacks, and can choose the wrong order."], "caution": "The crystal's structure or ground state is in some doubt; see the notes after the results.", "structure": {"cell": {"a": 5.304, "b": 10.501, "c": 7.853}, "sites": [["Sr", "8f", 0, 0.157, 0.4066], ["Ni", "4a", 0, 0, 0], ["Rh", "8e", 0.25, 0.419, 0.25]], "relaxed_in": "r²SCAN", "starting_structure": "a calculated one, made by putting other elements into a structure from the Materials Project or the Crystallography Open Database and relaxing it with the learned potential PET-OMat"}, "values": {"log_moment_slope_with_log_volume": 2.35, "hydrostatic_bulk_modulus_GPa": 67.0}, "ground_state": {"method": "r²SCAN", "program": "dft", "energy_above_hull_meV_per_atom": 11, "magnetic_order": "antiferromagnetic", "kind_of_order_is_decided_in_this_method": false}, "notes_on_the_results": {"notes": ["With 2% less and more volume (steps of 0.02 in ln V), and the shape and atoms relaxed, in the same magnetic order, the pressure changes by +1.40 and −1.27 GPa, which is a bulk modulus of 67.0 GPa. Each 1% of volume changes a by 0.13%, b by 0.52% and c by 0.35%.", "The integral of the spin density's size, which is 0.39 μB per atom, changes by −4.71% when squeezed and by +4.69% when stretched, so d ln m/d ln V is 2.35.", "The remaining notes are on the crystal's structure and ground state.", "The magnetic order is undecided, since the lowest states are too close to rank with confidence."]}, "run_times": {"this_property": ["r²SCAN relaxation in a fixed cell, 6 runs (20 atoms, 210 k-points, spin-polarised): from 43 s (2 steps) to 63 s (3 steps) on 16 vCPUs, summing to 5.5 min."]}}